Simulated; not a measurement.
{"series": "Loss of a proton from Ce(III) with 1 × 1-hydroxyethane-1,1-diphosphonate, at a net charge of q", "what_changes": "the net charge q, by protons", "about": "These values are gathered from the members' own records, and the series may have further members that aren't given here. A pair of members is compared in the methods that have both. The methods disagree on it if two put it in opposite orders, each by more than any stated margin, and it's otherwise too close to tell if one is within that margin. Signs are counted likewise. A percentage is null where the mean size is within the margin. Agreement between methods doesn't show that they're right.", "quantities": [{"quantity": "pKa, with 12 outer waters", "methods_and_checks": ["Single points in def2-TZVPD and SMD water, with any CCSD(T) in a local approximation (DLPNO) and near its basis limit, on B3LYP-D4's structures and vibrations of the lowest forms that a learned potential proposed, at 25 °C. Any CCSD(T) has ωB97M-V's outer waters. All methods share their arrangements, which scatter by about 6 kJ/mol a solute, so small differences between members may be chance. Against 183 pKa values of complexes and oxoacids that were measured, or follow from measured constants, ωB97M-V's values with 12 outer waters were 1.6 powers of ten off on average (26% of their mean size), with a mean error of −0.3. The other methods' average misses were: PBE0-D3(BJ) 2.2, r²SCAN-D4 2.6, CCSD(T) 2.1 (on 81). Between like-charged cases that differ only in the ion or the ligand, the 1548 changes were off by 55% of their measured mean size, and 90% of the 1221 of a power of ten or more had the right sign. Within one oxidation state, the 563 changes were off by 80% of their measured mean size, and 85% of the 362 of a power of ten or more had the right sign. The check of ωB97M-V, whose marks were 2 powers of ten, 50% and 85%, was missed. "], "members": [{"member": "q = +2", "note": "[Ce(C₂H₇O₇P₂)(H₂O)₆]²⁺ ⇌ [Ce(C₂H₆O₇P₂)(H₂O)₆]⁺ + H⁺.", "ωB97M-V": -2.8, "PBE0-D3(BJ)": -1.3, "r²SCAN-D4": -2.5}, {"member": "q = +1", "note": "[Ce(C₂H₆O₇P₂)(H₂O)₆]⁺ ⇌ [Ce(C₂H₅O₇P₂)(H₂O)₆] + H⁺.", "ωB97M-V": 7.3, "PBE0-D3(BJ)": 3.4, "r²SCAN-D4": 4.1}, {"member": "q = 0", "note": "[Ce(C₂H₅O₇P₂)(H₂O)₆] ⇌ [Ce(C₂H₄O₇P₂)(H₂O)₄]⁻ + 2 H₂O + H⁺.", "ωB97M-V": 5.7, "PBE0-D3(BJ)": 3.9, "r²SCAN-D4": 4.1}], "agreement": {"margin": 0.5, "all methods": {"on_each_member's_sign": {"agree": 3, "disagree": 0}, "on_each_pair's_order": {"agree": 2, "disagree": 0, "too_close_to_tell": 1}}, "PBE0-D3(BJ) against ωB97M-V": {"on_each_member's_sign": {"agree": 3, "disagree": 0}, "on_each_pair's_order": {"agree": 2, "disagree": 0, "too_close_to_tell": 1}, "mean_difference": -1.4, "mean_absolute_difference_as_percent_of_the_mean_size": 45.6, "mean_absolute_difference_in_changes_between_members_as_percent_of_their_mean_size": 53.5}, "r²SCAN-D4 against ωB97M-V": {"on_each_member's_sign": {"agree": 3, "disagree": 0}, "on_each_pair's_order": {"agree": 2, "disagree": 0, "too_close_to_tell": 1}, "mean_difference": -1.5, "mean_absolute_difference_as_percent_of_the_mean_size": 32.3, "mean_absolute_difference_in_changes_between_members_as_percent_of_their_mean_size": 34.7}}}, {"quantity": "pKa, with no outer waters", "methods_and_checks": ["Single points in def2-TZVPD and SMD water, with any CCSD(T) in a local approximation (DLPNO) and near its basis limit, on B3LYP-D4's structures and vibrations of the lowest forms that a learned potential proposed, at 25 °C. Each species' form was chosen by ωB97M-V, allowing for outer waters, and so needn't be its lowest without them, or in another method. Against 184 pKa values of complexes and oxoacids that were measured, or follow from measured constants, ωB97M-V's values with no outer waters were 3.7 powers of ten off on average (61% of their mean size), with a mean error of −1.6. The other methods' average misses were: PBE0-D3(BJ) 3.7, r²SCAN-D4 3.6, LC-ωPBE-D3(BJ) 3.8, CCSD(T) 4.3 (on 98). Between like-charged cases that differ only in the ion or the ligand, the 1583 changes were off by 91% of their measured mean size, and 87% of the 1256 of a power of ten or more had the right sign. Within one oxidation state, the 564 changes were off by 118% of their measured mean size, and 85% of the 363 of a power of ten or more had the right sign. The check of ωB97M-V, whose marks were 2 powers of ten, 50% and 85%, was missed. "], "members": [{"member": "q = +2", "note": "[Ce(C₂H₇O₇P₂)(H₂O)₆]²⁺ ⇌ [Ce(C₂H₆O₇P₂)(H₂O)₆]⁺ + H⁺.", "ωB97M-V": -2.7, "PBE0-D3(BJ)": 1.1, "r²SCAN-D4": -1.2, "LC-ωPBE-D3(BJ)": 0.3}, {"member": "q = +1", "note": "[Ce(C₂H₆O₇P₂)(H₂O)₆]⁺ ⇌ [Ce(C₂H₅O₇P₂)(H₂O)₆] + H⁺.", "ωB97M-V": 2.4, "PBE0-D3(BJ)": 3.6, "r²SCAN-D4": 2.4, "LC-ωPBE-D3(BJ)": 4.5}, {"member": "q = 0", "note": "[Ce(C₂H₅O₇P₂)(H₂O)₆] ⇌ [Ce(C₂H₄O₇P₂)(H₂O)₄]⁻ + 2 H₂O + H⁺.", "ωB97M-V": 8.8, "PBE0-D3(BJ)": 11.3, "r²SCAN-D4": 10.7, "LC-ωPBE-D3(BJ)": 10.5}], "agreement": {"margin": 0.5, "all methods": {"on_each_member's_sign": {"agree": 2, "disagree": 1}, "on_each_pair's_order": {"agree": 3, "disagree": 0}}, "PBE0-D3(BJ) against ωB97M-V": {"on_each_member's_sign": {"agree": 2, "disagree": 1}, "on_each_pair's_order": {"agree": 3, "disagree": 0}, "mean_difference": 2.5, "mean_absolute_difference_as_percent_of_the_mean_size": 54.0, "mean_absolute_difference_in_changes_between_members_as_percent_of_their_mean_size": 22.6}, "r²SCAN-D4 against ωB97M-V": {"on_each_member's_sign": {"agree": 3, "disagree": 0}, "on_each_pair's_order": {"agree": 3, "disagree": 0}, "mean_difference": 1.13, "mean_absolute_difference_as_percent_of_the_mean_size": 24.5, "mean_absolute_difference_in_changes_between_members_as_percent_of_their_mean_size": 16.5}, "LC-ωPBE-D3(BJ) against ωB97M-V": {"on_each_member's_sign": {"agree": 2, "disagree": 0, "too_close_to_tell": 1}, "on_each_pair's_order": {"agree": 3, "disagree": 0}, "mean_difference": 2.27, "mean_absolute_difference_as_percent_of_the_mean_size": 48.9, "mean_absolute_difference_in_changes_between_members_as_percent_of_their_mean_size": 11.3}}}]}